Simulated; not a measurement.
{"subject": "GaAlAs₂ with S on 1.56% of the As sites (3.4×10²⁰ cm⁻³)", "series": ["Dopants on 1.56% of the As sites of GaAlAs₂ (3.4×10²⁰ cm⁻³)", "S on As in GaAlAs₂"], "host": {"name": "GaAlAs₂", "space_group": "P-4m2", "conventional_vectors_ang": {"a": [0.0, -4.014, 0.0], "b": [4.014, 0.0, 0.0], "c": [0.0, 0.0, 5.669]}, "about": "Its lattice was relaxed beforehand in our DFT code, with r²SCAN. It's an ordered model of an alloy whose real crystals are usually disordered.", "conduction_edge_at": "R", "valence_edge_at": "Γ"}, "cell": {"about": "One neutral dopant in a periodic cell with the undoped lattice, so the dopants form an ordered array, all of them substitutional, with no pairs, clusters or compensating defects. It doesn't show whether so much can be dissolved, or how much of it would be active in a real sample. In particular, one neutral dopant can't form a negative DX centre by taking another's electron.", "formula": "Ga32Al32As63S", "nearest_dopants_apart_ang": 16.0, "vectors_ang": [[8.028, 8.028, 11.338], [8.028, -8.028, -11.338], [-8.028, 8.028, -11.338]]}, "structure": {"method": "r²SCAN in VASP 6.6.1 (our patched build), on a k-mesh of 3×3×3, through Γ, with our own optimiser. PBEsol first relaxed 6 starts with no symmetry in a cell of 64 atoms: the dopant on its site, with its neighbours moved out or in, with a bond broken in either of two ways, and shaken. r²SCAN then relaxed the lowest few there, each with the symmetry that it nearly had, and the best once more with no symmetry and a bond stretched. The lowest, and up to three others that might be lower at this concentration, were then relaxed in this cell. A form with less symmetry is taken only if it's lower by about 0.03 eV. In r²SCAN, a dopant whose valence differs from the replaced atom's began with a moment, and unless one is given lost it, or was lower without it. A hybrid's own relaxation, which wasn't run, might trap a carrier that this leaves free.", "site": "As site, beside 2 Al and 2 Ga", "point_group": "mm2", "keeps_the_site's_symmetry": true, "dopant's_move_ang": 0.03, "bonds_ang": ["Al 2.403", "Al 2.403", "Ga 2.554", "Ga 2.554"], "the_replaced_atom's_bonds_ang": ["Al 2.454", "Al 2.454", "Ga 2.460", "Ga 2.460"], "atoms_near_the_dopant_ang": ["S 0.000 0.000 0.000", "Al 1.966 0.000 1.381", "Al -1.966 0.000 1.381", "Ga 0.000 -2.080 -1.482", "Ga 0.000 2.080 -1.482", "As 1.986 -2.002 2.784", "As -1.987 2.002 2.784", "As 1.986 2.002 2.784", "As -1.987 -2.002 2.784", "As 3.977 0.000 -0.027", "As -3.977 0.000 -0.027", "As 0.000 4.024 -0.006", "As 0.000 -4.024 -0.006", "As -2.018 1.997 -2.867", "As 2.018 -1.997 -2.867", "As 2.018 1.996 -2.867", "As -2.018 -1.997 -2.867"]}, "lattice_strain": {"no_result": "It's left out, as this cell's k-mesh is too coarse. "}, "bands": {"method": "Each method is a self-consistent run in VASP 6.6.1 (our patched build) on the structure above, with a Gaussian smearing of 0.08 eV and no spin–orbit coupling. Our own script unfolds its orbitals by projecting them on the host's Bloch states. A doped cell's band edge is where most of the weight of the host's edge state has gone, so the dopant's own states may lie in the gap beyond it. Where the dopant splits degenerate states, an edge or valley is the mean of those that fold onto one k-point of the cell. Changes are from the same cell with no dopant, and an edge's own shift is against the mean potential at the cores of the host's atoms beyond the dopant's neighbours. A share on an atom is that of the weight within all the atoms' spheres. Carriers count as free where over half of their orbital (or 35%, if that gives a whole number of them) lies on the host's few states nearest the edge, or nearly all on its nearest dozen, and the edge itself holds some. Two filled orbitals that share one such state evenly count as one. The plane waves reach 430 eV, with the PAW files Al_GW, As_GW, Ga_d_GW and S_GW. The undoped host's Fermi surface for that many carriers comes from fine k-meshes of its primitive cell, in the same method, at 0 K, and gives the rigid bands' values. The unfolded band's shift and slope at 4 pairs of k-points then give the values with the dopant, and those with the same carriers in a uniform background in its place. Those points lie away from the array's Bragg planes, on HSE06's surface for the nearest of 0.5, 1, 2 or 3 carriers in the cell. An ordered array also slows an orbital just by mixing in the host's states that it folds nearby, as a random alloy wouldn't. So the slope is divided by that which the same mixture of up to 14 of the nearest would have in the rigid bands. The Fermi level and the edges keep the array's repulsion between those states, except among nearly level ones, whose mean is taken. The optical mass is ne²/ε₀ωp², with ωp unscreened, so a measured plasma edge lies lower by about √ε∞. It has no enhancement by phonons. None of these functionals has the carriers' dynamical screening, which narrows a real doped crystal's gap, and only the hybrid has part of their exchange. The absorption edge is the lowest vertical transition that the carriers don't block, whether or not it's allowed, with no excitons or band tails. The band that holds no carriers is taken to shift as its edge does. The array folds host states near the conduction edge onto each other, and the dopant's self-consistent potential mixes them. The scattering potential is the root-mean-square matrix element between those that first become nearly level, about 0.00 eV from the edge and 1.11 Å⁻¹ apart, times the cell's volume. Where a second band is nearly level at the same wavevector, the mean includes the element with it too, which may be zero by symmetry. In the Born approximation the rate of scattering between them goes as its square. It isn't a mobility, and says nothing of scattering between other states. It's left out where the dopant mixes them strongly with further levels.", "known_error": "The masses missed our check against measured plasma energies: for 10 pairs of host and dopant, HSE06's median error was 32%, and the meta-GGAs' 19 to 34%. In HSE06, Mo in In₂O₃ got no mass, and counts as a miss. P in Ge was within 1%, Sn in In₂O₃ about 10% too light, C in GaAs 45% too heavy, and Nb in SrTiO₃ 65% too light. Two labs' masses for Al in ZnO themselves differ by a factor of 1.8. The rise of the absorption edge, or of the Fermi level over the valence edge, missed our check: for 10 donors in oxides and GaN, HSE06's was always above the measured one, by a median of 0.24 eV, or 82%, and the meta-GGAs' by 0.23 to 0.29 eV. It had the right order in 39 of the 41 pairs of one lab's samples that differ by over 0.05 eV. The gap's narrowing by carriers missed our check: for Si in β-Ga₂O₃ and Zn in GaAs, HSE06 gave only about 12% of that inferred from measurements, and the meta-GGAs about 5%. In our tests on F in ZnO and Al in Si, a cutoff of 620 eV with finer grids moved the meta-GGAs' change of gap, Fermi level and mass by at most 1%. For Al in 54 atoms of Si, a finer k-mesh moved HSE06's by 3%, 1% and under 1%. The array's shape matters. For 147 dopants in two shapes of cell, scaled to one concentration, r²SCAN's change of gap differed by a median of 0.012 eV (28% of it), and for one in ten by over 0.04 eV, or more than its own size. Between two shapes of cell, for 120 donors and acceptors in r²SCAN, the dopant's effect on the Fermi level differed by a median of 0.006 eV (2% of its depth), and for one in ten by over 0.04 eV (9%). Its effect on the mass differed by under 4% of the mass for nine in ten. ", "r²SCAN, a meta-GGA": {"k_mesh": "3×3×3, through Γ", "spin": "It was run without spin.", "outcome": "Each dopant gives 1 free electron to the host's conduction band, or 3.4×10²⁰ cm⁻³.", "undoped_gap_eV": 1.448, "gap_change_eV": -0.021, "conduction_edge": {"shift_eV": -0.052, "weight_kept_percent": 96, "on_the_dopant_percent": 1.7, "split_between": [{"shift_eV": -0.134, "weight_percent": 32}, {"shift_eV": -0.027, "weight_percent": 49}, {"shift_eV": 0.042, "weight_percent": 15}]}, "valence_edge": {"shift_eV": -0.031, "weight_kept_percent": 98, "on_the_dopant_percent": 0.4}, "next_valleys": [{"band": "conduction", "at": "Γ", "from_the_edge_when_undoped_eV": 0.074, "change_eV": -0.024}, {"band": "conduction", "at": "0.94 of the way from Γ to M", "from_the_edge_when_undoped_eV": 0.304, "change_eV": 0.025}], "free_electrons": {"with_the_dopant": {"fermi_level_above_the_conduction_edge_eV": 0.341, "fermi_level_above_the_valence_edge_eV": 1.767, "absorption_edge's_rise_eV": 0.259, "optical_mass_in_electron_masses": 0.278, "unscreened_plasma_energy_eV": 1.3}, "undoped_in_a_uniform_background": {"gap_change_eV": -0.002, "fermi_level_above_the_conduction_edge_eV": 0.355, "absorption_edge's_rise_eV": 0.293, "optical_mass_in_electron_masses": 0.275, "unscreened_plasma_energy_eV": 1.31}, "undoped_with_rigid_bands": {"fermi_level_above_the_conduction_edge_eV": 0.357, "absorption_edge's_rise_eV": 0.296, "optical_mass_in_electron_masses": 0.275, "optical_mass_by_axis": {"across c": 0.252, "along c": 0.337}, "unscreened_plasma_energy_eV": 1.31, "states_at_the_fermi_level_per_eV_cm3": 3.3e+21}, "rigid_bands'_change_with_spin_orbit_coupling": {"fermi_level's_depth_eV": -0.001, "optical_mass_percent": 0}}, "band_at_the_fermi_surface": {"slope_over_the_undoped_band's": 0.99, "at_each_pair_of_k_points": [0.99, 0.99, 1.01, 0.98], "with_only_the_seven_nearest_put_down_to_the_array": 0.97, "with_the_array's_own_slowing": 0.96, "weight_kept_percent": 81, "on_the_dopant_percent": 3.8, "mostly_in_its_shell": "s", "on_the_replaced_atom_when_undoped_percent": 0.6}, "scattering_potential_for_electrons_eV_ang3": 120.0}, "TASK, a meta-GGA made for band gaps": {"k_mesh": "3×3×3, through Γ", "spin": "It was run without spin.", "outcome": "Each dopant gives 1 free electron to the host's conduction band, or 3.4×10²⁰ cm⁻³.", "undoped_gap_eV": 1.992, "gap_change_eV": -0.027, "conduction_edge": {"shift_eV": -0.054, "weight_kept_percent": 96, "on_the_dopant_percent": 2.0, "split_between": [{"shift_eV": -0.117, "weight_percent": 39}, {"shift_eV": -0.03, "weight_percent": 48}, {"shift_eV": 0.114, "weight_percent": 8}]}, "valence_edge": {"shift_eV": -0.027, "weight_kept_percent": 98, "on_the_dopant_percent": 0.4}, "next_valleys": [{"band": "conduction", "at": "Γ", "from_the_edge_when_undoped_eV": 0.161, "change_eV": -0.02}, {"band": "conduction", "at": "0.94 of the way from Γ to M", "from_the_edge_when_undoped_eV": 0.354, "change_eV": 0.024}], "free_electrons": {"with_the_dopant": {"fermi_level_above_the_conduction_edge_eV": 0.341, "fermi_level_above_the_valence_edge_eV": 2.306, "optical_mass_in_electron_masses": 0.285, "unscreened_plasma_energy_eV": 1.29}, "undoped_in_a_uniform_background": {"gap_change_eV": -0.008, "fermi_level_above_the_conduction_edge_eV": 0.367, "optical_mass_in_electron_masses": 0.28, "unscreened_plasma_energy_eV": 1.3}, "undoped_with_rigid_bands": {"fermi_level_above_the_conduction_edge_eV": 0.369, "optical_mass_in_electron_masses": 0.28, "optical_mass_by_axis": {"across c": 0.263, "along c": 0.319}, "unscreened_plasma_energy_eV": 1.3, "states_at_the_fermi_level_per_eV_cm3": 2.9e+21}}, "band_at_the_fermi_surface": {"slope_over_the_undoped_band's": 0.98, "at_each_pair_of_k_points": [0.95, 0.97, 0.99, 0.99], "with_only_the_seven_nearest_put_down_to_the_array": 0.96, "with_the_array's_own_slowing": 0.95, "weight_kept_percent": 73, "on_the_dopant_percent": 4.4, "mostly_in_its_shell": "s", "on_the_replaced_atom_when_undoped_percent": 0.6}, "scattering_potential_for_electrons_eV_ang3": 120.0}, "LAK, a meta-GGA made for gaps and bonding": {"k_mesh": "3×3×3, through Γ", "spin": "It was run without spin.", "outcome": "Each dopant gives 1 free electron to the host's conduction band, or 3.4×10²⁰ cm⁻³.", "undoped_gap_eV": 1.812, "gap_change_eV": -0.024, "conduction_edge": {"shift_eV": -0.054, "weight_kept_percent": 95, "on_the_dopant_percent": 2.1, "split_between": [{"shift_eV": -0.134, "weight_percent": 36}, {"shift_eV": -0.028, "weight_percent": 49}, {"shift_eV": 0.092, "weight_percent": 11}]}, "valence_edge": {"shift_eV": -0.03, "weight_kept_percent": 98, "on_the_dopant_percent": 0.4}, "next_valleys": [{"band": "conduction", "at": "Γ", "from_the_edge_when_undoped_eV": 0.144, "change_eV": -0.033}, {"band": "conduction", "at": "0.94 of the way from Γ to M", "from_the_edge_when_undoped_eV": 0.248, "change_eV": 0.031}], "free_electrons": {"with_the_dopant": {"fermi_level_above_the_conduction_edge_eV": 0.295, "fermi_level_above_the_valence_edge_eV": 2.083, "absorption_edge's_rise_eV": 0.137, "optical_mass_in_electron_masses": 0.313, "unscreened_plasma_energy_eV": 1.23}, "undoped_in_a_uniform_background": {"gap_change_eV": -0.002, "fermi_level_above_the_conduction_edge_eV": 0.313, "absorption_edge's_rise_eV": 0.177, "optical_mass_in_electron_masses": 0.309, "unscreened_plasma_energy_eV": 1.24}, "undoped_with_rigid_bands": {"fermi_level_above_the_conduction_edge_eV": 0.314, "absorption_edge's_rise_eV": 0.18, "optical_mass_in_electron_masses": 0.309, "optical_mass_by_axis": {"across c": 0.288, "along c": 0.361}, "unscreened_plasma_energy_eV": 1.24, "states_at_the_fermi_level_per_eV_cm3": 3.6e+21}}, "band_at_the_fermi_surface": {"slope_over_the_undoped_band's": 0.99, "at_each_pair_of_k_points": [1.0, 0.99, 1.0, 0.97], "with_only_the_seven_nearest_put_down_to_the_array": 0.96, "with_the_array's_own_slowing": 0.94, "weight_kept_percent": 80, "on_the_dopant_percent": 4.1, "mostly_in_its_shell": "s", "on_the_replaced_atom_when_undoped_percent": 0.6}, "scattering_potential_for_electrons_eV_ang3": 140.0}, "no_result": {"HSE06": "It wasn't run in this cell."}, "agreement": "The methods agree on the number of free carriers. At the undoped lattice the gap narrows in r²SCAN, TASK and LAK. Against the rigid bands', the optical mass changes by no more than 8% in r²SCAN, TASK and LAK."}, "run_times": ["PBEsol relaxation of a doped cell in VASP, 6 runs (64 atoms): 282 to 538 s each on 8 vCPUs (AMD EPYC, Intel Xeon).", "r²SCAN relaxation of a doped cell in VASP, 3 runs (64 to 128 atoms): 1,695 to 5,551 s each on 32 vCPUs (AMD EPYC, Intel Xeon).", "r²SCAN bands of the doped cell in VASP (128 atoms): 4,911 s on 32 vCPUs (AMD EPYC).", "r²SCAN bands of the undoped cell in VASP (128 atoms): 4,716 s on 32 vCPUs (AMD EPYC).", "r²SCAN bands of the undoped cell with carriers in a uniform background in VASP (128 atoms): 3,211 s on 32 vCPUs (AMD EPYC).", "TASK bands of the doped cell in VASP (128 atoms): 4,449 s on 32 vCPUs (AMD EPYC).", "TASK bands of the undoped cell in VASP (128 atoms): 3,365 s on 32 vCPUs (AMD EPYC).", "TASK bands of the undoped cell with carriers in a uniform background in VASP (128 atoms): 2,274 s on 32 vCPUs (AMD EPYC).", "LAK bands of the doped cell in VASP (128 atoms): 3,583 s on 32 vCPUs (Intel Xeon).", "LAK bands of the undoped cell in VASP (128 atoms): 4,666 s on 32 vCPUs (AMD EPYC).", "LAK bands of the undoped cell with carriers in a uniform background in VASP (128 atoms): 3,963 s on 32 vCPUs (AMD EPYC).", "r²SCAN stress of the doped cell in VASP (128 atoms): 7,807 s on 32 vCPUs (AMD EPYC).", "r²SCAN stress of the undoped cell in VASP (128 atoms): 5,130 s on 32 vCPUs (AMD EPYC)."]}